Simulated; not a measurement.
{"formula": "Ti12NiIn3", "space_group": "P4/mmm", "property": "relaxed structure and formation energy", "method": {"name": "r²SCAN", "program": "dft", "known_error": "On magnetic metals in our tests, it missed measured formation enthalpies by 0.08 eV per atom and volumes by 2% on average. Its competing phases and elements may have used any of our builds. Put on one zero, their energies agreed within 0.13 meV per atom in nine of ten, but about one magnetic run in fifty ended in another state."}, "notes": ["A learned potential took the relaxation's first steps, and DFT finished it. No distortion of lower symmetry was looked for, except any that an order of spins or orbitals brings, so the crystal may be unstable against one.", "The hull is built from a list of measured and predicted phases of these elements, in the same method. Most of those were relaxed by a learned potential and then loosely by DFT, which in a few left the potential's cell as it was.", "In our tests the cohesive energies of 22 transition metals missed by 0.4 eV per atom on average, and a compound carries its elements' errors in proportion.", "The states at the Fermi level are averaged over about 0.1 eV.", "A label such as Ti1 counts that element's sites, in the structure's order.", "The formation energy is relative to ω-Ti (lower in r²SCAN than its usual form), ferromagnetic fcc Ni and tetragonal In.", "Our list of phases has no other structure of this formula, so none was compared.", "r²SCAN can give a metal moments that are too large, or that the real one lacks, and can choose the wrong order."], "values": {"formation_energy_eV_per_atom": -0.162, "energy_above_hull_meV_per_atom": 38, "cohesive_energy_eV_per_atom": 4.42, "band_gap_eV": 0.0, "states_at_fermi_level_per_eV_per_atom": 0.49, "unenhanced_sommerfeld_coefficient_mJ_per_K2_per_mol_of_atoms": 1.16, "density_g_per_cm3": 5.7, "volume_Å3_per_atom": 17.81, "magnetic_order": "ferromagnetic", "kind_of_order_is_decided_in_this_method": true, "net_moment_μB_per_formula_unit": 16.72, "dimensions_of_bonding": 3, "is_polar": false, "nearest_neighbours_Å": {"Ti–Ni": 2.72, "Ti–Ti": 2.72, "Ti–In": 2.95}, "neighbours": {"Ti1": "8 Ti at 2.72 Å and 4 Ni at 2.99 Å [cuboctahedron]", "Ti2 and Ti3": "8 Ti at 2.94 to 2.99 Å and 4 In at 2.99 to 3.00 Å [cuboctahedron]", "Ti4": "9 Ti (8 at 2.72 to 2.99 and 1 at 3.40 Å), 2 Ni at 2.72 Å and 2 In at 2.98 Å", "Ti5": "4 In (2 at 2.95 and 2 at 2.98 Å) and 8 Ti (2 at 2.98 and 6 at 2.99 Å) [cuboctahedron]", "Ni": "12 Ti (8 at 2.72 and 4 at 2.99 Å) [cuboctahedron]", "In1 and In2": "12 Ti at 2.95 to 3.00 Å [cuboctahedron]"}, "shortest_distances_of_other_pairs_Å": {"Ni–In": 3.8}, "lowest_mixture_of_other_formulas": [{"formula": "Ti3In", "space_group": "I4/mmm", "share_of_atoms": 0.75, "formation_energy_eV_per_atom": -0.197, "structure_is_from": "the Materials Project"}, {"formula": "Ti2Ni", "space_group": "Fd-3m", "share_of_atoms": 0.188, "formation_energy_eV_per_atom": -0.28, "structure_is_from": "the Materials Project"}, {"formula": "Ti", "share_of_atoms": 0.062}], "energy_above_that_mixture_meV_per_atom": 38}, "structure": {"cell": {"a": 4.235, "c": 15.889}, "sites": [["Ti", "1a", 0, 0, 0], ["Ti", "1b", 0, 0, 0.5], ["Ti", "2g", 0, 0, 0.2358], ["Ti", "4i", 0, 0.5, 0.1071], ["Ti", "4i", 0, 0.5, 0.3683], ["Ni", "1c", 0.5, 0.5, 0], ["In", "1d", 0.5, 0.5, 0.5], ["In", "2h", 0.5, 0.5, 0.2389]], "relaxed_in": "r²SCAN", "before_relaxation": {"source": "a calculated one from the Alexandria database", "space_group": "P4/mmm", "cell": {"a": 4.143, "c": 16.218}, "sites": [["Ti", "1a", 0, 0, 0], ["Ti", "1b", 0, 0, 0.5], ["Ti", "2g", 0, 0, 0.2397], ["Ti", "4i", 0, 0.5, 0.1102], ["Ti", "4i", 0, 0.5, 0.3712], ["Ni", "1c", 0.5, 0.5, 0], ["In", "1d", 0.5, 0.5, 0.5], ["In", "2h", 0.5, 0.5, 0.2403]]}}, "run_times": {"relaxation_and_ground_state": ["The learned potential PET-OMat, first guess at the structure, which DFT may not use (16 atoms): 6 s on 4 vCPUs (AMD EPYC).", "r²SCAN single point, 2 runs (16 atoms): 17 s (196 k-points, light settings) and 22 s (32 k-points, spin-polarised) on 4 vCPUs (Intel Xeon).", "r²SCAN single point, 89 runs (spin-polarised): from 10 s to 2.5 min (both of those: 16 atoms, 196 k-points, light settings) on 16 vCPUs, summing to 74 min.", "r²SCAN relaxation, 5 runs (16 atoms, spin-polarised): from 3.3 min (243 k-points, 7 steps) to 10 min (243 k-points, 2 steps) on 16 vCPUs (Intel Xeon), summing to 38 min.", "r²SCAN relaxation, 2 runs (16 atoms, spin-polarised): 40 s (324 k-points, 5 steps) and 60 s (243 k-points, 6 steps) on 16 vCPUs (Intel Xeon).", "r²SCAN single point, 4 runs (16 atoms, 324 k-points, spin-polarised): 49 s to 7.5 min each on 16 vCPUs, summing to 16 min.", "r²SCAN single point, 2 runs (16 atoms, 196 k-points, spin-polarised, light settings): 6.5 to 8.3 min each on 4 vCPUs (Intel Xeon).", "r²SCAN single point, 4 runs (16 atoms, spin-polarised): from 73 s to 3.4 min (both of those: 324 k-points) on 4 vCPUs (Intel Xeon), summing to 9.2 min.", "r²SCAN relaxation, 2 runs (16 atoms, 243 k-points, spin-polarised): 1.8 min (7 steps) and 3.8 min (5 steps) on 4 vCPUs (Intel Xeon).", "r²SCAN single point with band energies (16 atoms, 324 k-points, bands at 102 k-points, spin-polarised): 5.2 min on 4 vCPUs (Intel Xeon).", "Together these used 37 vCPU-hours."]}}